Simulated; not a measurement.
{"formula": "Zn4InAs3", "space_group": "R-3m", "property": "phonon spectrum", "method": {"name": "harmonic phonons by finite displacements in r²SCAN", "program": "Our DFT code for the forces and phonopy 4.13 for the interpolation, with our own scripts for the force constants and sums", "known_error": "In our tests of r²SCAN, 11 of 136 crystals with a measured structure had an imaginary mode, and in 7 crystals whose lowest mode was at 20i to 73i cm⁻¹, VASP's lay within 9 cm⁻¹ of it."}, "notes": ["The force constants are from frozen waves at 4 distinct wavevectors, on a superlattice that is at least 8 Å across.", "The electrons are smeared by 0.15 eV, which weakens any anomaly that comes from the Fermi surface.", "The zone's boundary is listed only where a wave doubles the cell.", "In a metal an imaginary mode can depend on the functional: in our test on a compound without moments, one of about 70i cm⁻¹ in r²SCAN was a real 75 in PBEsol.", "The k-points can move a metal's low modes far: in our tests a denser mesh raised one by half in one metal, and made a large imaginary one real in another.", "The dispersion's lines are in the reciprocal axes of the conventional cell, and run from Γ up to the wave that doubles the primitive cell. A point with * is interpolated, which is least sure for the lowest branches, and can make a real mode imaginary. On a superlattice under 10 Å across, a low mode with * can be off by half or more, as one was in our test of HfVGe.", "A negative frequency is an imaginary one.", "Wavevectors q are in the reciprocal axes of the conventional cell."], "caution": "Some of these results are doubtful; see the notes after them.", "values": {"has_imaginary_modes": true, "most_imaginary_frequency_cm-1": -43, "most_imaginary_at": "q = (0, 1/2, 1)", "highest_frequency_cm-1": 230, "optical_frequencies_at_gamma_cm-1": [-22, 26, 26, 39, 39, 46, 46, 79, 93, 101, 109, 109, 119, 119, 148, 190, 214, 220, 220, 221, 221], "frequencies_at_zone_boundary_cm-1": {"q = (0, 1/2, 1)": [-43, -18, 33, 34, 40, 55, 61, 61, 65, 69, 89, 100, 123, 140, 148, 153, 158, 176, 197, 199, 210, 216, 221, 221], "q = (1/2, 0, 1/2)": [-18, 34, 37, 39, 41, 42, 61, 63, 65, 65, 91, 100, 127, 140, 143, 152, 160, 176, 197, 199, 211, 217, 221, 222], "q = (0, 0, 3/2)": [10, 21, 21, 22, 22, 39, 39, 45, 45, 49, 66, 98, 106, 109, 109, 119, 119, 145, 194, 211, 220, 220, 222, 222]}, "dispersion_cm-1": {"(ζ, 0, 0)": {"ζ = 0": [-22, 0, 0, 0, 26, 26, 39, 39, 46, 46, 79, 93, 101, 109, 109, 119, 119, 148, 190, 214, 220, 220, 221, 221], "ζ = 3/8*": [-14, 19, 38, 41, 42, 51, 57, 64, 65, 66, 91, 94, 129, 135, 139, 145, 148, 171, 194, 197, 216, 220, 221, 222], "ζ = 3/4*": [26, 27, 35, 37, 41, 53, 59, 61, 63, 71, 89, 89, 110, 117, 123, 134, 138, 156, 189, 200, 220, 221, 221, 224], "ζ = 9/8*": [15, 21, 29, 31, 36, 44, 48, 51, 52, 62, 80, 93, 100, 103, 107, 126, 135, 143, 192, 207, 220, 221, 222, 223], "ζ = 3/2": [-43, -18, 33, 34, 40, 55, 61, 61, 65, 69, 89, 100, 123, 140, 148, 153, 158, 176, 197, 199, 210, 216, 221, 221]}, "(ζ, ζ, 0)": {"ζ = 0": [-22, 0, 0, 0, 26, 26, 39, 39, 46, 46, 79, 93, 101, 109, 109, 119, 119, 148, 190, 214, 220, 220, 221, 221], "ζ = 1/6*": [-19, 23, 35, 45, 54, 56, 59, 67, 67, 73, 87, 88, 115, 124, 127, 135, 142, 160, 191, 197, 219, 220, 223, 223], "ζ = 1/4*": [-18, 4, 34, 49, 51, 58, 63, 68, 82, 88, 92, 93, 127, 132, 145, 146, 156, 171, 191, 193, 211, 212, 227, 228], "ζ = 1/3*": [-19, 30, 32, 39, 47, 60, 64, 67, 90, 90, 102, 103, 125, 133, 149, 149, 168, 168, 189, 191, 206, 206, 230, 230], "ζ = 1/2": [-43, -18, 33, 34, 40, 55, 61, 61, 65, 69, 89, 100, 123, 140, 148, 153, 158, 176, 197, 199, 210, 216, 221, 221]}, "(0, 0, ζ)": {"ζ = 0": [-22, 0, 0, 0, 26, 26, 39, 39, 46, 46, 79, 93, 101, 109, 109, 119, 119, 148, 190, 214, 220, 220, 221, 221], "ζ = 3/8*": [-16, 6, 6, 12, 26, 26, 39, 39, 46, 46, 77, 95, 101, 109, 109, 119, 119, 148, 191, 214, 220, 220, 221, 221], "ζ = 3/4*": [-6, 12, 12, 25, 25, 30, 39, 39, 46, 46, 73, 97, 102, 109, 109, 119, 119, 147, 192, 213, 220, 220, 222, 222], "ζ = 9/8*": [8, 17, 17, 24, 24, 39, 39, 43, 45, 45, 69, 98, 105, 109, 109, 119, 119, 146, 193, 211, 220, 220, 222, 222], "ζ = 3/2": [10, 21, 21, 22, 22, 39, 39, 45, 45, 49, 66, 98, 106, 109, 109, 119, 119, 145, 194, 211, 220, 220, 222, 222]}}, "density_of_states": {"bin_width_cm-1": 20, "percent_of_modes": [2, 8, 13, 12, 10, 3, 10, 9, 3, 7, 7, 11], "percent_imaginary": 3.7}, "mean_frequency_cm-1": null, "zero_point_energy_meV_per_atom": null, "vibrational_entropy_J_per_K_mol_atoms": null, "isochoric_heat_capacity_J_per_K_mol_atoms": null}, "structure": {"cell": {"a": 4.139, "c": 34.349}, "sites": [["Zn", "6c", 0, 0, 0.1976], ["Zn", "6c", 0, 0, 0.4141], ["In", "3a", 0, 0, 0], ["As", "3b", 0, 0, 0.5], ["As", "6c", 0, 0, 0.2694]], "relaxed_in": "r²SCAN", "starting_structure": "a calculated one from the Open Quantum Materials Database"}, "ground_state": {"method": "r²SCAN", "program": "our DFT code", "energy_above_hull_meV_per_atom": 93, "magnetic_order": "none"}, "notes_on_the_results": {"notes": ["The imaginary modes weren't calculated again with more k-points, although too few can make one where the bands are steep.", "There are imaginary modes at 3 of the 4 wavevectors that were calculated. The lowest calculated mode is 43i cm⁻¹ at q = (0, 1/2, 1). It has 62% of its kinetic energy on As and 32% on Zn, and moves the atoms mostly along c. As moves furthest. So the crystal, as calculated, would distort at 0 K, unless zero-point motion prevents it. Heat can make such a structure stable, which harmonic phonons can't show.", "The sums over the modes don't count as values, since they need every mode to be real. With every imaginary mode, which is 3.7% of all, taken as a real one of the same size, the sums over the zone give a mean frequency of 115 cm⁻¹, a zero-point energy of 21.4 meV per atom, and at 298 K an entropy of 46.2 and a heat capacity of 24.1 J/(K·mol of atoms). The lowest gap in the spectrum runs from 176 to 189 cm⁻¹."]}, "run_times": {"this_property": ["Our DFT code, r²SCAN single point (8 atoms, 784 k-points): 28 s on 4 vCPUs (AMD EPYC).", "Our DFT code, r²SCAN single point, 33 runs: from 28 s (8 atoms, 784 k-points) to 84 s (16 atoms, 392 k-points) on 16 vCPUs, summing to 32 min.", "phonopy, phonon spectrum and thermal properties from given force constants (8 atoms): 1 s on 4 vCPUs (AMD EPYC).", "phonopy, phonon density of states from given force constants (8 atoms): 2 s on 4 vCPUs (AMD EPYC).", "phonopy, phonon dispersion from given force constants (8 atoms): 2 s on 4 vCPUs (AMD EPYC).", "Together these used 8.6 vCPU-hours."]}}